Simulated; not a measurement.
{"formula": "Cu3SeS", "space_group": "Ama2", "property": "band gap", "method": {"name": "HSE06, without phonons or spin–orbit coupling", "program": "dft", "known_error": "In our tests HSE06 closed several narrow gaps, of up to 0.3 eV, and an optical one of 0.75 eV. A zero can also be false where the real crystal has a lower symmetry."}, "notes": ["The calculation keeps the crystal's symmetry, so it could miss a gap that needs orbitals or charges to order, or atoms to pair."], "values": {"band_gap_eV": 0.0}, "structure": {"cell": {"a": 3.93, "b": 18.682, "c": 5.589}, "sites": [["Cu", "4b", 0.25, 0.0373, 0], ["Cu", "4b", 0.25, 0.3073, 0.2655], ["Cu", "4b", 0.25, 0.3501, 0.8391], ["Se", "4b", 0.25, 0.2017, 0.5063], ["S", "4b", 0.25, 0.4089, 0.4998]], "relaxed_in": "r²SCAN", "starting_structure": "a calculated one from the Alexandria database"}, "ground_state": {"method": "r²SCAN", "program": "dft", "energy_above_hull_meV_per_atom": 86, "band_gap_eV": 0.0, "magnetic_order": "none"}, "run_times": {"this_property": ["HSE06 single point with band energies (10 atoms, 105 k-points, bands at 10 k-points): 56 s on 16 vCPUs (Intel Xeon).", "HSE06 single point (10 atoms, 105 k-points): 66 s on 16 vCPUs (Intel Xeon).", "Together these used 33 vCPU-minutes."]}}